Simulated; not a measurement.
{"formula": "AgPSe2", "space_group": "P2_12_12_1", "property": "electric field gradients and quadrupole couplings", "method": {"name": "r²SCAN+rVV10", "program": "dft", "known_error": "In our tests on 74 crystals, 83 quadrupole couplings of various elements lay typically 10% from the measured ones, and within 25% four times in five, though small ones can be far off."}, "notes": ["The gradients are for atoms at rest. Vzz is the tensor's principal value of largest size. A site's number counts its element's sites in the structure's order.", "The remaining notes are on the crystal's structure and ground state.", "r²SCAN+rVV10 puts Cu's and Ag's filled d levels too high, so such a compound's gap is typically 0.6 to 1.1 eV too narrow, and can close."], "caution": "The crystal's structure or ground state is in some doubt; see the notes after the results.", "structure": {"cell": {"a": 4.744, "b": 6.946, "c": 12.394}, "sites": [["Ag", "4a", 0.0852, 0.0732, 0.3229], ["P", "4a", -0.0296, 0.8025, 0.6015], ["Se", "4a", 0.1618, 0.047, 1.0067], ["Se", "4a", 0.1666, 0.632, 0.7378]], "relaxed_in": "r²SCAN+rVV10", "starting_structure": "a calculated one from the Alexandria database"}, "values": {"sites": {"Ag": {"Vzz_1e21_V_per_m2": 14.0, "asymmetry": 0.61, "Vzz_axis": "at 85° to its shortest bond (to Se)"}, "P": {"Vzz_1e21_V_per_m2": -9.52, "asymmetry": 0.29}, "Se1": {"Vzz_1e21_V_per_m2": -32.4, "asymmetry": 0.5}, "Se2": {"Vzz_1e21_V_per_m2": 34.9, "asymmetry": 0.06}}}, "ground_state": {"method": "r²SCAN+rVV10", "program": "dft", "energy_above_hull_meV_per_atom": 117, "magnetic_order": "none"}, "notes_on_the_results": {"notes": ["By Löwdin's projections, Ag's d orbitals hold 9.89 electrons, and dxy + dx²−y² − (dxz + dyz)/2 − dz² is −0.02, with z along the axis of Vzz. These counts move charge from anions to cations, so they compare only between sites with like neighbours, and to about 0.03 electron. A positive imbalance makes Vzz more positive, but uneven p orbitals, which aren't counted, often outweigh it.", "The remaining notes are on the crystal's structure and ground state.", "The crystal's relaxation moved far from the starting structure."]}, "run_times": {"this_property": ["r²SCAN+rVV10 single point with electric field gradients (16 atoms, 96 k-points): 24 s on 16 vCPUs (Intel Xeon).", "r²SCAN+rVV10 single point (16 atoms, 96 k-points): 33 s on 16 vCPUs (AMD EPYC).", "Together these used 15 vCPU-minutes."]}}